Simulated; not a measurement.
{"formula": "Np2H4S", "space_group": "R-3m", "property": "magnetic ground state among collinear orders", "method": {"name": "r²SCAN", "program": "dft", "known_error": "On compounds of Ce, Yb and the actinides in our tests, it told rightly whether a magnet has a net moment or is an antiferromagnet in 29 of 41, and gave moments to 30 of 43 that have no magnetic order."}, "notes": ["The moments are spins alone, and a site's is that within a sphere whose radius is about 0.4 of its atom's shortest bond.", "The values with spin–orbit coupling rest on a further run, with no atom moved and the spins started along c. All the others leave it out. A small change in an actinide's spin doesn't show that the coupling matters little.", "A partly filled 5f shell has several states in r²SCAN, and a calculation can end in one that is up to 0.1 eV per atom above the lowest, with another gap and another ranking of the magnetic orders.", "The moments on neptunium are the spins alone, without the orbital moment, which opposes the spin and is usually as large or larger. The real moments on neptunium, and their order, may be quite different, or they may vanish.", "The fillings of the 5f orbitals in these states weren't compared, so some of the difference between them may not be a coupling of the spins.", "r²SCAN puts the filled 5f levels of neptunium too high and the empty ones too low, so the real gap may be much wider than r²SCAN's."], "caution": "Some of these results are doubtful; see the notes after them.", "values": {"magnetic_order": "antiferromagnetic", "kind_of_order_is_decided_in_this_method": true, "net_moment_μB_per_formula_unit": 0.0, "site_moments_μB": {"Np": [3.17, -3.17]}, "with_spin_orbit": {"sizes_of_spin_moments_μB": {"Np": 3.01}}, "without_it_on_the_same_k_points": {"sizes_of_spin_moments_μB": {"Np": 3.17}}, "list_of_orders_from_another_structure_or_filling": [{"order": "spins opposed in 2/3 of the Np–Np pairs at 3.81 Å, 1/3 at 3.98 Å, 1/3 at 4.31 Å and all at 5.75 Å", "energy_meV_per_magnetic_atom": -182}, {"order": "spins opposed in 2/3 of the Np–Np pairs at 3.81 Å, 2/3 at 3.98 Å, 1/3 at 4.31 Å and all at 5.75 Å", "energy_meV_per_magnetic_atom": -175}, {"order": "spins opposed in 2/3 of the Np–Np pairs at 3.81 Å, 1/3 at 3.98 Å, 2/3 at 4.31 Å and none at 5.75 Å", "energy_meV_per_magnetic_atom": -171}, {"order": "spins opposed in 2/3 of the Np–Np pairs at 3.81 Å, 2/3 at 3.98 Å, 2/3 at 4.31 Å and none at 5.75 Å", "energy_meV_per_magnetic_atom": -163}, {"order": "the ground state's order (spins opposed in none of the Np–Np pairs at 3.81 Å, all at 3.98 Å, all at 4.31 Å and all at 5.75 Å)", "energy_meV_per_magnetic_atom": -10.8}, {"order": "parallel spins", "energy_meV_per_magnetic_atom": 0}]}, "structure": {"cell": {"a": 3.834, "c": 21.261}, "sites": [["Np", "6c", 0, 0, 0.2445], ["H", "6c", 0, 0, 0.1359], ["H", "6c", 0, 0, 0.4331], ["S", "3a", 0, 0, 0]], "relaxed_in": "r²SCAN", "starting_structure": "a calculated one from the Alexandria database"}, "ground_state": {"method": "r²SCAN", "program": "dft", "energy_above_hull_meV_per_atom": 47}, "notes_on_the_results": {"notes": ["By their coarse meshes of k-points, the list's energies can be several meV off.", "Spins are parallel out to 3.83 Å, and opposed in all of the Np–Np pairs at 3.98 Å and in all at 4.38 Å. The spins form alternating (001) layers, 3.3 to 3.8 Å apart. The pairs that S bridges at over 140° are Np–S–Np at 5.82 Å (180°), all opposed.", "This is the lowest state found from eight collinear starts. The list's distances and energies, per Np, are from rougher runs with fewer k-points, on the structure to which parallel spins first relaxed. With the two compared states relaxed and with the full k-points, this state lies 30 meV per Np below parallel spins. The order that is lowest in the list ends 4.8 meV per Np above this one. The list leaves out further states, from −20 up. In the list, the states at −171, −163, −10.8 and 0 are metals.", "Parallel spins gain 168 meV per Np by a distortion that changes the crystal's symmetry, to which an opposed order led, and the comparison allows for that. Much of that gain may come from another filling of the f orbitals, and not from the atoms' moves.", "A distortion to a lower symmetry shifts atoms by up to 0.01 Å, which is averaged out in the structure that is given.", "The list is from before parallel spins gained 168 meV per Np, so its differences hold much of that gain, and aren't couplings of the spins."]}}